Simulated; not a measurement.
{"formula": "MgFeVMo3O14", "space_group": "P2_1", "property": "refractive index and optical absorption", "method": {"name": "r²SCAN+U by independent particles, moved to HSE06's gap, without excitons, local fields, phonons or spin–orbit coupling", "program": "dft", "known_error": "We have no test on magnets, and in our tests on 54 other crystals with direct gaps over 1.2 eV, it missed the refractive index measured below the gap by 3% on average."}, "notes": ["In a magnet one shift for all transitions is crude, and those within an ion's own shell, which colour many such crystals, are missing.", "The onsets share the error of HSE06's gap. In our tests on 44 magnetic insulators of 3d metals, HSE06 missed the measured gap, mostly an edge of absorption, by 0.7 eV on average, and was usually too wide.", "Coordinates of k are in the reciprocal axes of the conventional cell.", "The remaining notes are on the crystal's structure and ground state.", "In our tests on oxides, the gap in r²SCAN with a U missed measured ones by 0.5 eV on average, and was about as often too wide as too narrow.", "r²SCAN+U can choose the wrong magnetic order, or give one to a crystal that really has none."], "values": {"refractive_index_at_long_wavelengths": 2.01, "electronic_permittivity": 4.03, "refractive_index_at_589_nm": 2.08, "refractive_index_at_589_nm_by_polarisation": {"at 46° from a": 2.02, "along b": 2.09, "at 24° from c": 2.11}, "birefringence_at_long_wavelengths": 0.081, "birefringence_at_589_nm": 0.083, "abbe_number": 20, "onset_of_direct_absorption_at_1_per_μm_eV": 3.87, "onset_above_band_gap_eV": 0.16, "onset_of_direct_absorption_at_10_per_μm_eV": 4.11, "direct_absorption_at_589_nm_per_μm": 0, "efficiency_of_an_ideal_solar_cell_0.5_μm_thick_by_direct_absorption_percent": 0.2}, "structure": {"cell": {"a": 8.323, "b": 8.997, "c": 8.534, "beta": 112.7}, "sites": [["Mg", "2a", 0.25, 0.0021, 0.4305], ["Fe", "2a", 0.2361, 0.0052, 0.0573], ["V", "2a", 0.1171, 0.6456, 0.9025], ["Mo", "2a", 0.0461, 0.627, 0.365], ["Mo", "2a", 0.3853, 0.3629, 0.6004], ["Mo", "2a", 0.4478, 0.3864, 0.1384], ["O", "2a", 0.0565, 0.0961, 0.8541], ["O", "2a", 0.1023, 0.086, 0.5463], ["O", "2a", 0.0964, 0.0754, 0.1888], ["O", "2a", 0.1163, 0.8088, 0.4001], ["O", "2a", 0.1268, 0.8112, 0.0018], ["O", "2a", 0.1899, 0.667, 0.7548], ["O", "2a", 0.2355, 0.4971, 0.4439], ["O", "2a", 0.262, 0.5124, 0.0582], ["O", "2a", 0.3048, 0.3281, 0.7513], ["O", "2a", 0.3757, 0.2015, 0.1019], ["O", "2a", 0.3879, 0.1974, 0.4989], ["O", "2a", 0.3972, 0.9339, 0.2929], ["O", "2a", 0.4021, 0.9356, 0.951], ["O", "2a", 0.4537, 0.916, 0.6428]], "relaxed_in": "r²SCAN+U (U = 2.5 eV on Fe, 1 eV on V and 2.7 eV on Mo)", "starting_structure": "a calculated one from the Materials Project"}, "ground_state": {"method": "r²SCAN+U", "program": "dft", "energy_above_hull_meV_per_atom": 16, "magnetic_order": "antiferromagnetic"}, "notes_on_the_results": {"notes": ["Every transition is moved up by 1.00 eV, which makes the least direct gap 3.75 eV, as in HSE06. The band gap in HSE06 is 3.71 eV, and without phonons nothing is absorbed between the two.", "The transition across r²SCAN+U's least direct gap, at the zone-boundary point k = (0.5, 0, 0), is weak: its Kane energy 2|p|²/m is 0.01 eV, as a mean over polarisations. The first transition at that point whose mean Kane energy is 1 eV or more lies 1.88 eV higher.", "Some polarisation reaches 1 per μm at 3.85 eV, and at 4.01 eV all of them do, a spread of 0.15 eV. The first polarisation lies nearly perpendicular to the bc plane and the last at 30° from c, 57° apart.", "Up to 11 eV, the mean ε₂, smoothed by 0.1 eV, has peaks of 6.0 at 6.3 eV and 4.2 at 9.1 eV."]}, "run_times": {"this_property": ["HSE06 single point with band energies (40 atoms, 20 k-points, bands at 7 k-points, spin-polarised): 1.7 min on 32 vCPUs (AMD EPYC).", "r²SCAN+U single point with independent-particle optics (40 atoms, 72 k-points, 36-point k-mesh for the optics, 339 bands, k·p interpolation between the k-points, spin-polarised): 5.3 min on 16 vCPUs (AMD EPYC).", "r²SCAN+U single point with independent-particle optics (40 atoms, 72 k-points, 1 k-point for the optics, 114 empty bands, spin-polarised): 5.7 min on 16 vCPUs (AMD EPYC).", "Together these used 3.8 vCPU-hours."]}}